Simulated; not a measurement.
{"formula": "TlCd2InCl8", "space_group": "C2/m", "property": "effective masses", "method": {"name": "r²SCAN+rVV10 without spin–orbit coupling or phonons, as the bare bands' conductivity masses, averaged over each edge's carriers at 300 K", "program": "The DFT code and BoltzTraP2 26.3.1", "known_error": "In our tests against HSE06 with spin–orbit coupling, r²SCAN's mean masses were 8% off for the electrons of 12 semiconductors and 13% off for the holes of nine, which were mostly too light."}, "notes": ["A carrier's mass is the harmonic mean over directions.", "The distance to the next band is the least at one k-point, among the states within 0.1 eV of the edge.", "Coordinates of k are in the reciprocal axes of the conventional cell.", "The remaining notes are on the crystal's structure and ground state.", "Without spin–orbit coupling, the gap in r²SCAN+rVV10 of a halide of Tl or Pb is typically about 10% too narrow."], "values": {"electron_mass_mₑ": 0.7, "electron_masses_by_direction_mₑ": {"along b": 0.47, "at 11° from [101]": 0.71, "at 6° from [10−1]": 1.4}, "electron_density_of_states_mass_mₑ": 0.76, "effective_density_of_conduction_states_at_300_K_per_cm3": 1.7e+19, "conduction_bottom_at": "Γ", "distance_to_the_next_conduction_band_eV": 1.46, "hole_mass_mₑ": 1.2, "hole_masses_by_direction_mₑ": {"at 5° from a": 0.44, "at 5° from the normal to the ab plane": 5.5, "along b": 33}, "hole_density_of_states_mass_mₑ": 4.5, "effective_density_of_valence_states_at_300_K_per_cm3": 2.4e+20, "valence_top_at": "near k = (0.5, 0, −0.36)", "distance_to_the_next_valence_band_eV": 0.48}, "structure": {"cell": {"a": 9.619, "b": 7.914, "c": 8.866, "beta": 103.64}, "sites": [["Tl", "2a", 0, 0, 0], ["Cd", "4i", 0.436, 0, 0.7664], ["In", "2c", 0, 0, 0.5], ["Cl", "4i", 0.2605, 0, 0.5003], ["Cl", "4i", 0.324, 0, 0.991], ["Cl", "8j", 0.0509, 0.2201, 0.7141]], "relaxed_in": "r²SCAN+rVV10", "starting_structure": "a calculated one from the Alexandria database"}, "ground_state": {"method": "r²SCAN+rVV10", "program": "dft", "energy_above_hull_meV_per_atom": 82, "magnetic_order": "none"}, "run_times": {"this_property": ["r²SCAN+rVV10 single point with band energies, 5 runs (12 atoms, 30 k-points): from 8 s (bands at 294 k-points) to 61 s (bands at 264 k-points) on 16 vCPUs, summing to 2.0 min.", "r²SCAN+rVV10 single point with band energies (12 atoms, 30 k-points, bands at 1 k-point): 8 s on 4 vCPUs (Intel Xeon).", "BoltzTraP2, band interpolation and Boltzmann transport (12 atoms, 2 bands, 575 irreducible k-points): 5 s on 4 vCPUs (AMD EPYC).", "Together these used 33 vCPU-minutes."]}}